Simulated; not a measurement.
{"formula": "CrSbS4", "space_group": "C2/m", "property": "infrared spectrum", "method": {"name": "r²SCAN+rVV10, from the harmonic vibrations at Γ and the Born charges, with those charges from Berry phases, and with the electronic permittivity in PBEsol+U (U = 2.8 eV on Cr)", "program": "dft", "known_error": "In our tests of r²SCAN on 200 measured infrared and Raman lines of 41 crystals, half of the frequencies were within 1.6% and nine in ten within 7%, soft ones worst, but no intensity was compared with a measurement; none of those tests was on a magnet."}, "notes": ["By symmetry, the optical modes are 4Ag + 2Bg, seen in Raman spectra alone; and 3Au + 6Bu, seen in infrared spectra alone.", "Only a few kinds of bond are examined in naming a mode's motion, so it may also stretch others.", "The lines are at their harmonic, transverse frequencies. Stability away from Γ wasn't calculated. Intensities are areas, averaged over directions and for a mole of the formula as it's written. A relative one has the largest as 100, and is null where symmetry forbids the line. Brackets give the direction of the field that is absorbed. Only the main shares of the kinetic energy are given.", "The values leave out spin–orbit coupling.", "The remaining notes are on the crystal's structure and ground state.", "Without a U, the gap in r²SCAN+rVV10 of a compound with moments on an open d shell can be several times too narrow.", "r²SCAN+rVV10 can choose the wrong magnetic order, or give one to a crystal that really has none."], "caution": "Some of these results are doubtful; see the notes after them.", "structure": {"cell": {"a": 11.88, "b": 3.547, "c": 6.092, "beta": 99.84}, "sites": [["Cr", "2a", 0, 0, 0], ["Sb", "2d", 0, 0.5, 0.5], ["S", "4i", 0.1228, 0, 0.3585], ["S", "4i", 0.3854, 0, 0.1198]], "relaxed_in": "r²SCAN+rVV10", "starting_structure": "a calculated one from the Alexandria database"}, "values": {"infrared_active_lines": 9, "strongest_line_cm-1": 280, "its_intensity_km_per_mol": 437, "total_intensity_km_per_mol": 1735, "highest_polar_longitudinal_frequency_cm-1": 381, "lines": [{"frequency_cm-1": 117, "symmetry": "Au (∥ b)", "relative_intensity": 33, "raman_active": false, "kinetic_energy": "Sb 45%, S 31%, Cr 25%"}, {"frequency_cm-1": 123, "symmetry": "Bu (⊥ b)", "relative_intensity": 1, "raman_active": false, "kinetic_energy": "Cr 35%, Sb 33%, S 31%"}, {"frequency_cm-1": 192, "symmetry": "Bu (⊥ b)", "relative_intensity": 63, "raman_active": false, "kinetic_energy": "S 49%, Sb 40%"}, {"frequency_cm-1": 232, "symmetry": "Bg", "relative_intensity": null, "raman_active": true, "kinetic_energy": "S 100%", "motion": "stretches Cr–S"}, {"frequency_cm-1": 240, "symmetry": "Au (∥ b)", "relative_intensity": 91, "raman_active": false, "kinetic_energy": "S 83%, Sb 15%", "motion": "stretches Sb–S"}, {"frequency_cm-1": 240, "symmetry": "Bg", "relative_intensity": null, "raman_active": true, "kinetic_energy": "S 100%", "motion": "stretches Sb–S"}, {"frequency_cm-1": 247, "symmetry": "Ag", "relative_intensity": null, "raman_active": true, "kinetic_energy": "S 100%", "motion": "stretches Cr–S"}, {"frequency_cm-1": 280, "symmetry": "Au (∥ b)", "relative_intensity": 100, "raman_active": false, "kinetic_energy": "Cr 56%, S 44%", "motion": "stretches Cr–S"}, {"frequency_cm-1": 287, "symmetry": "Ag", "relative_intensity": null, "raman_active": true, "kinetic_energy": "S 100%", "motion": "stretches Sb–S"}, {"frequency_cm-1": 290, "symmetry": "Bu (⊥ b)", "relative_intensity": 60, "raman_active": false, "kinetic_energy": "S 59%, Cr 32%", "motion": "stretches Cr–S and Sb–S"}, {"frequency_cm-1": 292, "symmetry": "Ag", "relative_intensity": null, "raman_active": true, "kinetic_energy": "S 100%"}, {"frequency_cm-1": 315, "symmetry": "Bu (⊥ b)", "relative_intensity": 26, "raman_active": false, "kinetic_energy": "S 58%, Cr 40%", "motion": "stretches Cr–S and Sb–S"}, {"frequency_cm-1": 327, "symmetry": "Ag", "relative_intensity": null, "raman_active": true, "kinetic_energy": "S 100%", "motion": "stretches Sb–S"}, {"frequency_cm-1": 339, "symmetry": "Bu (⊥ b)", "relative_intensity": 11, "raman_active": false, "kinetic_energy": "S 66%, Sb 21%", "motion": "stretches Sb–S"}, {"frequency_cm-1": 377, "symmetry": "Bu (⊥ b)", "relative_intensity": 12, "raman_active": false, "kinetic_energy": "S 53%, Cr 34%", "motion": "stretches Cr–S"}]}, "ground_state": {"method": "r²SCAN+rVV10", "program": "dft", "energy_above_hull_meV_per_atom": 19, "magnetic_order": "antiferromagnetic"}, "notes_on_the_results": {"notes": ["HSE06 gave no electronic permittivity. The response to a field didn't converge with the k-points of our usual mesh, and no finer one was run. So PBEsol stood in for HSE06, with a U of 2.8 eV on Cr. In our tests PBEsol+U's value was 8 to 34% above HSE06's in seven magnets, and 81% in one with a narrow gap, so it doesn't compare well with another crystal's in HSE06.", "The second strongest line, at 240 cm⁻¹, is 91% as strong as the strongest, so a small error could make them change places.", "The Born charges, as means over directions and each element's atoms, are 1.71 for Cr, 4.23 for Sb and −1.49 for S. A line's dipole needn't follow from the mean Born charges, since their principal values run from 0.53 to 2.85 for Cr, from 1.53 to 5.75 for Sb and from −2.28 to −0.49 for S."]}, "run_times": {"this_property": ["r²SCAN+rVV10 finite-difference Γ-point phonons with their ground state (12 atoms, 96 k-points, spin-polarised): 86 s on 16 vCPUs (AMD EPYC).", "r²SCAN+rVV10 single point with Berry-phase polarisation, 13 runs (12 atoms, 363 k-points, spin-polarised): 13 s to 2.3 min each on 16 vCPUs, summing to 9.2 min.", "HSE06 single point (12 atoms, 36 k-points, spin-polarised): 27 s on 16 vCPUs (Intel Xeon).", "HSE06 DFPT permittivity and Born charges with their ground state (12 atoms, 36 k-points, spin-polarised): 15 min on 32 vCPUs (AMD EPYC).", "PBEsol+U single point, 12 runs (12 atoms, spin-polarised): from 6 s (24 k-points, light settings) to 14 s (48 k-points) on 4 vCPUs, summing to 1.9 min.", "PBEsol+U single point (12 atoms, 192 k-points, spin-polarised): 7 s on 16 vCPUs (AMD EPYC).", "PBEsol+U search for the lowest filling of the orbitals, 2 runs (12 atoms, 15 k-points, spin-polarised, light settings): 4 to 5 s each on 4 vCPUs.", "PBEsol+U single point with band energies, 2 runs (12 atoms, 192 k-points, spin-polarised): 8 s (bands at 21 k-points) and 17 s (bands at 168 k-points) on 16 vCPUs (AMD EPYC).", "PBEsol+U DFPT permittivity and Born charges with their ground state (12 atoms, 192 k-points, further k-points of its own for the field's response, spin-polarised): 61 s on 16 vCPUs (AMD EPYC).", "Together these used 11 vCPU-hours."]}}